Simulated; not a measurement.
{"formula": "InTiSnCl6", "space_group": "C2", "property": "effective masses", "method": {"name": "r²SCAN+U+rVV10 without spin–orbit coupling or phonons, as the bare bands' conductivity masses, averaged over each edge's carriers at 300 K", "program": "The DFT code and BoltzTraP2 26.3.1"}, "notes": ["A carrier's mass is the harmonic mean over directions.", "The distance to the next band is the least at one k-point, among the states within 0.1 eV of the edge.", "A density-of-states mass is that of one band with both spins which would hold as many carriers.", "The moments are held in their order, which a real crystal may have lost at 300 K. Another order, even of nearly the same energy, can halve or double a heavy mass.", "These masses can depend strongly on the U, and with the same U two codes differed by a quarter in one of our tests. Real carriers in such a crystal may hop as small polarons, which are left out.", "Coordinates of k are in the reciprocal axes of the conventional cell.", "The remaining notes are on the crystal's structure and ground state.", "In our tests on five chlorides and bromides, the gap in r²SCAN with a U was up to 1.5 eV too narrow.", "r²SCAN+U+rVV10 can choose the wrong magnetic order, or give one to a crystal that really has none.", "A U can give moments to a compound with one d electron that really has none, as it does the metal SrVO₃, and VO₂, whose ions really pair.", "With a U, an order of the d orbitals can distort a crystal far more than it really does."], "caution": "Some of these results are doubtful; see the notes after them.", "values": {"electron_mass_mₑ": 8.6, "electron_masses_by_direction_mₑ": {"at 11° from a": 4.0, "at 11° from the normal to the ab plane": 15, "along b": 31}, "electron_density_of_states_mass_mₑ": 8.6, "effective_density_of_conduction_states_at_300_K_per_cm3": 6.3e+20, "conduction_bottom_at": "near k = (0.59, 0.01, −0.48)", "distance_to_the_next_conduction_band_of_its_spin_eV": 0.01, "distance_to_the_conduction_bottom_of_the_other_spin_eV": 0.58, "hole_mass_mₑ": 2.5, "hole_masses_by_direction_mₑ": {"at 13° from [101]": 1.8, "at 2° from [10−1]": 3.2, "along b": 3.2}, "hole_density_of_states_mass_mₑ": 1.7, "effective_density_of_valence_states_at_300_K_per_cm3": 5.5e+19, "valence_top_at": "zone-boundary point k = (0, 1, 0)", "distance_to_the_next_valence_band_of_its_spin_eV": 0.89, "distance_to_the_valence_top_of_the_other_spin_eV": 0.55}, "structure": {"cell": {"a": 7.623, "b": 10.672, "c": 6.252, "beta": 93.62}, "sites": [["In", "2a", 0, 0, 0], ["Ti", "2b", 0, 0.3271, 0.5], ["Sn", "2b", 0, 0.6904, 0.5], ["Cl", "4c", 0.1428, 0.4986, 0.7168], ["Cl", "4c", 0.1827, 0.1721, 0.711], ["Cl", "4c", 0.2109, 0.3206, 0.2379]], "relaxed_in": "r²SCAN+U+rVV10 (U = 1.4 eV on Ti)", "starting_structure": "a calculated one from the Alexandria database"}, "ground_state": {"method": "r²SCAN+U+rVV10", "program": "dft", "energy_above_hull_meV_per_atom": 54, "magnetic_order": "ferromagnetic", "kind_of_order_is_decided_in_this_method": false}, "notes_on_the_results": {"notes": ["The remaining notes are on the crystal's structure and ground state.", "The crystal's relaxation moved far from the starting structure.", "The crystal's relaxation began in space group P312 with 9 atoms in the primitive cell, and didn't keep that symmetry.", "The magnetic order is undecided, since the lowest states are too close to rank with confidence.", "The gap depends on the order: in r²SCAN+U+rVV10 and on the same k-points, another state, with opposed spins and no net moment, has a gap that is 0.13 eV wider."], "on_the_method": {"known_error": "We have no test on magnets or on bands as narrow as its electrons', whose masses depend strongly on the functional and the U, and whose real carriers often hop as small polarons."}}, "run_times": {"this_property": ["r²SCAN+U+rVV10 single point with band energies, 6 runs (9 atoms, 192 k-points, spin-polarised): from 21 s (bands at 1 k-point) to 1.7 min (bands at 293 k-points) on 16 vCPUs (Intel Xeon), summing to 5.8 min.", "BoltzTraP2, band interpolation and Boltzmann transport (9 atoms, 3 bands, 452 irreducible k-points): 5 s on 4 vCPUs (Intel Xeon).", "Together these used 93 vCPU-minutes."]}}